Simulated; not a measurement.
{"formula": "MgCrON", "space_group": "P4/mmm", "property": "electric field gradients and quadrupole couplings", "method": {"name": "r²SCAN", "program": "dft", "known_error": "In our tests on 74 crystals, none a known magnet or with a U, 83 quadrupole couplings lay typically 10% from the measured ones, but small ones can be far off, and in four salts with nearly degenerate d orbitals Fe's Mössbauer splittings were mostly 1.6 to 3 times too large."}, "notes": ["The gradients are for atoms at rest. Vzz is the tensor's principal value of largest size. A coupling is the size of eQVzz/h, for the isotope's tabulated quadrupole moment Q (Stone, IAEA, INDC(NDS)-0833, 2021).", "The gradients are those of the magnetic state, whose order, uneven filling of the orbitals or slight distortion can give a site a gradient or an asymmetry that the structure's symmetry forbids. Where it makes a site's atoms differ, the largest is given. An NQR line leaves out the hyperfine field of that order, which would split it.", "The remaining notes are on the crystal's structure and ground state.", "r²SCAN can give a metal moments that are too large, or that the real one lacks, and can choose the wrong order."], "caution": "Some of these results are doubtful; see the notes after them.", "values": {"sites": {"Mg": {"Vzz_1e21_V_per_m2": 1.22, "asymmetry": 0.0, "isotope": "25Mg", "quadrupole_coupling_size_MHz": 5.85, "highest_NQR_line_MHz": 1.76}, "Cr": {"Vzz_1e21_V_per_m2": -14.5, "asymmetry": 0.0, "isotope": "53Cr", "quadrupole_coupling_size_MHz": 52.6, "highest_NQR_line_MHz": 26.3}, "O": {"Vzz_1e21_V_per_m2": -9.31, "asymmetry": 0.0, "isotope": "17O", "quadrupole_coupling_size_MHz": 5.76, "highest_NQR_line_MHz": 1.73}, "N": {"Vzz_1e21_V_per_m2": 3.15, "asymmetry": 0.0, "Vzz_axis": "along c (towards a neighbouring Cr)", "isotope": "14N", "quadrupole_coupling_size_MHz": 1.56, "highest_NQR_line_MHz": 1.17}}}, "structure": {"cell": {"a": 3.017, "c": 4.058}, "sites": [["Mg", "1a", 0, 0, 0], ["Cr", "1d", 0.5, 0.5, 0.5], ["O", "1b", 0, 0, 0.5], ["N", "1c", 0.5, 0.5, 0]], "relaxed_in": "r²SCAN", "starting_structure": "a calculated one from the Open Quantum Materials Database"}, "ground_state": {"method": "r²SCAN", "program": "dft", "energy_above_hull_meV_per_atom": 419, "magnetic_order": "antiferromagnetic"}, "notes_on_the_results": {"notes": ["By Löwdin's projections, N's p orbital along the axis of Vzz holds 1.45 electrons, and the two across it 1.64 each on average. These counts move charge from anions to cations, so they compare only between sites with like neighbours, and to about 0.03 electron. In our tests an imbalance of under 0.2 electron followed the gradient poorly.", "At Mg, Cr and O, a coarser mesh of k-points may change the gradient by up to a quarter, or by 0.04 × 10²¹ V/m² where it is small.", "The remaining notes are on the crystal's structure and ground state.", "Without a U, r²SCAN may turn an insulating nitride with moments into a metal: in our tests HSE06 opened a gap of over 0.3 eV in 12 of 40 such metals."]}, "run_times": {"this_property": ["r²SCAN single point with electric field gradients, 2 runs (8 atoms, spin-polarised): 15 s (15×15×15 k-mesh) and 22 s (5,488 k-points) on 16 vCPUs (AMD EPYC).", "r²SCAN single point (8 atoms, 1,152 k-points, spin-polarised): 18 s on 4 vCPUs (AMD EPYC).", "Together these used 11 vCPU-minutes."]}}